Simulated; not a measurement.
{"formula": "As2Te3", "space_group": "R-3m", "property": "vacancy", "of": {"defect": "Te vacancy", "site": ["Te", "6c", 0, 0, 0.2188], "charge": 0}, "method": {"name": "r²SCAN+rVV10 supercell, relaxed in a fixed cell", "program": "dft", "known_error": "In 25 pure metals the vacancy's energy was 0.3 eV from the measured one on average and up to 1.1 eV off, and five vacancies other than O's in compounds with a gap were 0.2 to 1.1 eV too low; no alloy or metallic compound was checked, and of magnetic compounds only two oxides, whose O vacancies were 0.3 and 0.9 eV too high."}, "notes": ["It is in a supercell of 60 atoms that repeats every 12.1 Å.", "Only the neutral defect was calculated, though in a crystal with a gap a charged one may cost less.", "An element's sites are numbered in the order in which the structure lists them.", "The values leave out spin–orbit coupling.", "The remaining notes are on the crystal's structure and ground state.", "A real form can lie above another if it is made at high pressure or temperature. DFT can also misrank two forms, as r²SCAN puts rutile above anatase, and hcp Co above bcc."], "caution": "Some of these results are doubtful; see the notes after them.", "values": {"formation_energy_with_its_atom_put_in_its_element_eV": 1.04, "element_as": "trigonal Te (space group P3_121)", "change_of_net_moment_muB": 0.0}, "structure": {"cell": {"a": 4.048, "c": 29.965}, "sites": [["As", "6c", 0, 0, 0.3949], ["Te", "3a", 0, 0, 0], ["Te", "6c", 0, 0, 0.2188]], "relaxed_in": "r²SCAN+rVV10", "starting_structure": "a calculated one from the Materials Project"}, "ground_state": {"method": "r²SCAN+rVV10", "program": "dft", "energy_above_hull_meV_per_atom": 17, "magnetic_order": "none"}, "notes_on_the_results": {"notes": ["Of the sites that DFT relaxed, the cheapest is Te2. With no atom moved, it would take 1.65 eV in a run without spin, and perhaps far less with spin.", "Relaxing moves the nearest atoms: 3 As by between 0.52 Å inwards and 0.27 Å outwards. The only distance that shortens by 0.4 Å or more, to under 3.6 Å, is As–As, from 4.05 to 2.65 Å.", "The crystal's gap in r²SCAN+rVV10 is 0.30 eV, and the vacancy leaves no level deep in it, and no free electrons or holes.", "A learned potential (PET-OMat) gave DFT its first guesses, and found no other low minimum by pushing the atoms around this vacancy. Five further starting structures for DFT had a new bond or two between the vacancy's As neighbours. One of those gave the lowest form. Also relaxed: Te2 from its first guess, 0.02 eV higher (its largest move is As's 0.47 Å); Te1 from a starting structure with bonded As atoms, 0.12 eV higher (its largest move is As's 0.90 Å and its shortest new contact is As–As at 2.61 Å); Te1 from a starting structure with bonded As atoms, 0.24 eV higher (its largest move is As's 0.83 Å and its shortest new contact is As–As at 2.61 Å); Te1 from a starting structure with bonded As atoms, 0.46 eV higher; Te1 from its first guess, 0.49 eV higher.", "The crystal lies above a mixture that has elemental Te, so Te's chemical potential in it may be above the element's, which would raise the energy by as much.", "The remaining notes are on the crystal's structure and ground state.", "The crystal lies 17 meV per atom above another structure of this formula, a measured one (COD 9017478) in space group C2/m, whose strongest bonds, judged by their lengths, form chains.", "In r²SCAN+rVV10, a gap as narrow as this crystal's is often half the real one, or less."]}, "run_times": {"this_property": ["The learned potential PET-OMat, relaxations of a supercell with a vacancy (59 atoms, 2 defect positions): 26 s on 16 vCPUs (Intel Xeon).", "r²SCAN+rVV10 relaxation in a fixed cell, 10 runs (8 k-points): from 2.0 min (59 atoms, 10 steps) to 5.5 min (59 atoms, 20 steps) on 16 vCPUs, summing to 31 min.", "r²SCAN+rVV10 single point, 24 runs: from 33 s (59 atoms, 8 k-points) to 2.0 min (59 atoms, 3×3×3 k-mesh) on 16 vCPUs (AMD EPYC), summing to 32 min.", "r²SCAN+rVV10 single point, 2 runs (5 atoms): 9 s (96 k-points) and 17 s (324 k-points) on 4 vCPUs (AMD EPYC).", "Together these used 17 vCPU-hours.", "Its runs, timed or not, include those on the perfect crystal, but not any shared ones behind its element's energy."]}}